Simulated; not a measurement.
{"material": "I4₁md TaP(103) on Cmmm Nb₅B₆(010)", "family": "joints between two conductors", "design": {"substrate": "Nb5B6", "film": "TaP", "fit": 1}, "method": "One abrupt interface between two stoichiometric slabs in vacuum, at 0 K, with the film strained to the substrate. Indices are on the axes of each space group's standard setting. Each crystal was relaxed beforehand in r²SCAN+rVV10 in VASP. The learned potential PET-MAD ranked its faces and endings, and with D3 chose the arrangement, and but for magnetic metals and some other magnets set the film's thinning and inner displacements and each slab's far face, which DFT holds as they are. r²SCAN+rVV10 in our DFT code (PAW, 480 eV, dipole correction) relaxed up to 6 Å on each side of the interface, and the same atoms of each slab alone, for up to three pairs of endings. The values are those of the pair with the highest work of separation less the cost of its two cuts, which is the potential's less what the bare slabs gain in DFT.", "check_against_measurements": {"summary": "The works were compared with published values for 30 pairs. The 6 pairs of solid elements, whose values rest on estimated surface energies, were 0.27 J/m² off (root mean square), but the 24 of a metal on a carbide, nitride or boride, mostly measured as liquid drops and then raised by 28% (the median by which the solid metals' calculated surface energies exceed their liquids' measured surface tensions), were 1.3 J/m² too high on average, and their differences hardly beat predicting none (1.15 against 1.26 J/m²). The work functions of 41 faces, nearly all of elements, were 0.31 eV off, and 0.11 eV too low on average. Works between other compounds, and the distance, are unchecked. About a fifth of the library was added after this comparison: most of its magnets, ordered alloys and semimetals, every crystal of over 24 atoms, and those with Pr, Nd or a noble gas.", "properties": {"work of separation": {"bar": "missed, with an error in a change of 1.18 J/m², against a bar of 0.45 and 1.44 for predicting no change", "least_change_taken_as_resolved": "1.45 J/m²"}, "contact potential": {"bar": "missed, with an error in a change of 0.41 eV, against a bar of 0.30 and 0.82 for predicting no change", "least_change_taken_as_resolved": "0.45 eV"}}}, "warnings": ["Nothing tests how far the two crystals would react in time, or whether this interface could be grown. Other faces, endings or oxygen contents can give very different values."], "caution": "Some of these results are doubtful; see the notes after them.", "substrate": {"formula": "Nb5B6", "space_group": "Cmmm", "lattice_lengths_A": [3.152, 22.757, 3.299], "face": "(010)", "cells_in_the_ending": 1, "outer_planes_before_relaxing": "Nb, B at 0.7 Å, B at 1.8 Å, Nb at 2.5 Å", "on_the_relaxed_bare_face": "each element's outermost atom lies at a depth of 0.0 Å for Nb and 0.8 Å for B", "bare_work_function_eV": 4.08}, "film": {"formula": "TaP", "space_group": "I4_1md", "lattice_lengths_A": [3.318, 3.318, 11.35], "face": "(103)", "cells_in_the_ending": 1, "outer_planes_before_relaxing": "P, TaP at 0.6 Å, Ta at 1.2 Å, P at 2.5 Å", "on_the_relaxed_bare_face": "each element's outermost atom lies at a depth of 0.0 Å for P and 0.7 Å for Ta", "note": "The lattice lengths are the unstrained crystal's, and the bare levels the strained film's.", "bare_work_function_eV": 4.97}, "fit": "2 cells of TaP(103) on 5 of Nb₅B₆(010), with [010] along [001], in 52.0 Å² and 150 atoms; the film is strained by +4.4% and −0.6% in the plane and −0.8% along its normal", "values": {"work_of_separation_J_per_m2": 4.53, "shortest_distance_across_A": 2.41, "contact_potential_eV": 0.89}, "standard_errors": {"work_of_separation_J_per_m2": 0.04, "shortest_distance_across_A": 0.01}, "definitions": {"work_of_separation_J_per_m2": "The energy to part the interface into two relaxed slabs, with the film still strained.", "shortest_distance_across_A": "The shortest distance between an atom of the substrate and one of the film.", "contact_potential_eV": "The film's work function less the substrate's, on the bare faces that join.", "standard_errors": "Rough allowances for tied endings, a field in a slab, charge in r²SCAN's bands or a semimetal's gap on the k-mesh. They aren't statistical, and leave out the method's own error."}, "search": ["the learned potential PET-MAD, with D3's dispersion, relaxed 32 placings of 2 pairs of endings, and has a work of separation of 4.65 J/m² for this one", "Nb₅B₆ ends, before relaxing and in one cell of its face, in Nb, B at 0.7 Å, B at 1.8 Å, Nb at 2.5 Å", "TaP ends, before relaxing and in one cell of its face, in P, TaP at 0.6 Å, Ta at 1.2 Å, P at 2.5 Å"], "other_endings": ["in the same DFT with Nb₅B₆ ending in Nb, B at 0.7 Å, B at 1.7 Å, Nb at 2.6 Å, which ranks 0.09 J/m² behind: contact potential +0.88 eV and work of separation 4.45 J/m², with a bare work function of 4.09 eV for Nb₅B₆ and P–Nb nearest across (its joined cell's furthest atom, of Nb, moved 0.24 Å)", "another pair of endings ties with the first, in this ranking or in the potential's alone, so its values could have come first"], "bonding": "shortest distance across 2.41 Å (P–Nb, the film's atom first); contacts within 1.17 times their covalent radii and 0.7 Å of both atoms' shortest: P–Nb 15.4 per nm² at 2.41–2.65 Å, Ta–Nb 7.7 per nm² at 2.76–3.22 Å", "structure": {"cell_A": [[0.0, 3.299, 0.0], [-15.759, 0.0, 0.0], [0.0, 0.0, 48.0]], "symbols": "Nb B B Nb B B Nb Nb B B Nb Nb B B Nb B B Nb Nb B B Nb Nb B B Nb B B Nb Nb B B Nb Nb B B Nb B B Nb Nb B B Nb Nb B B Nb B B Nb Nb B B Nb Nb B B Nb B B Nb Nb B B Nb Nb B B Nb B B Nb Nb B B Nb Nb B B Nb B B Nb Nb B B Nb Nb B B Nb B B Nb Nb B B Nb Nb B B Nb B B Nb Nb B B Nb Ta Ta P P Ta Ta P P Ta Ta P P Ta Ta P P Ta Ta P P Ta Ta P P Ta Ta P P Ta Ta P P Ta Ta P P Ta Ta P P", "substrate_atoms": 110, "positions_from_the_learned_potential_A": [[-11.03, 3.3, 7.31], [-12.61, 1.65, 8.02], [-11.03, 1.65, 8.96], [-12.61, 3.3, 9.86], [-11.03, 1.65, 10.76], [-9.46, 1.65, 11.71], [-11.03, 0.0, 12.44], [-12.61, 1.65, 14.27], [-11.03, 0.0, 15.02], [-9.46, 0.0, 16.05], [-11.03, 1.65, 16.8], [-12.61, 0.0, 18.62], [-11.03, 1.65, 19.36], [-12.61, 1.65, 20.32], [-11.03, 0.0, 21.22], [-9.46, 1.65, 22.12], [-11.03, 1.65, 23.09], [-12.61, 3.3, 23.82], [-11.03, 1.65, 25.63], [-12.6, 3.3, 26.41], [-11.0, 3.3, 27.31], [-12.58, 1.65, 28.22], [-7.88, 3.3, 7.31], [-9.46, 1.65, 8.02], [-7.88, 1.65, 8.96], [-9.46, 3.3, 9.86], [-7.88, 1.65, 10.76], [-6.31, 1.65, 11.71], [-7.88, 0.0, 12.44], [-9.46, 1.65, 14.27], [-7.88, 0.0, 15.02], [-6.3, 0.0, 16.05], [-7.88, 1.65, 16.8], [-9.46, 0.0, 18.62], [-7.88, 1.65, 19.36], [-9.46, 1.65, 20.32], [-7.88, 0.0, 21.22], [-6.3, 1.65, 22.12], [-7.88, 1.65, 23.09], [-9.45, 3.3, 23.81], [-7.87, 1.65, 25.66], [-9.45, 0.0, 26.4], [-7.86, 0.0, 27.36], [-9.41, 1.65, 28.19], [-4.73, 3.3, 7.31], [-6.31, 1.65, 8.02], [-4.73, 1.65, 8.96], [-6.31, 3.3, 9.86], [-4.73, 1.65, 10.76], [-3.15, 1.65, 11.71], [-4.73, 0.0, 12.44], [-6.3, 1.65, 14.27], [-4.73, 0.0, 15.02], [-3.15, 0.0, 16.05], [-4.73, 1.65, 16.8], [-6.3, 0.0, 18.62], [-4.73, 1.65, 19.36], [-6.3, 1.65, 20.32], [-4.73, 0.0, 21.22], [-3.15, 1.65, 22.12], [-4.73, 1.65, 23.09], [-6.31, 3.3, 23.81], [-4.75, 1.65, 25.62], [-6.3, 0.0, 26.43], [-4.74, 0.0, 27.31], [-6.29, 1.65, 28.31], [-1.58, 3.3, 7.31], [-3.15, 1.65, 8.02], [-1.58, 1.65, 8.96], [-3.16, 3.3, 9.86], [-1.58, 1.65, 10.76], [-0.0, 1.65, 11.71], [-1.58, 0.0, 12.44], [-3.15, 1.65, 14.27], [-1.58, 0.0, 15.02], [-0.0, 0.0, 16.05], [-1.58, 1.65, 16.8], [-3.15, 0.0, 18.62], [-1.58, 1.65, 19.36], [-3.15, 1.65, 20.32], [-1.58, 0.0, 21.22], [-0.0, 1.65, 22.12], [-1.58, 1.65, 23.09], [-3.15, 3.3, 23.81], [-1.54, 1.65, 25.65], [-3.14, 3.3, 26.37], [-1.57, 0.0, 27.36], [-3.16, 1.65, 28.09], [-14.18, 3.3, 7.31], [-0.0, 1.65, 8.02], [-14.19, 1.65, 8.96], [-0.0, 3.3, 9.86], [-14.19, 1.65, 10.76], [-12.61, 1.65, 11.71], [-14.18, 0.0, 12.44], [0.0, 1.65, 14.27], [-14.18, 0.0, 15.02], [-12.61, 0.0, 16.05], [-14.18, 1.65, 16.8], [0.0, 0.0, 18.62], [-14.18, 1.65, 19.36], [-15.76, 1.65, 20.32], [-14.18, 0.0, 21.22], [-12.61, 1.65, 22.12], [-14.18, 1.65, 23.09], [-15.75, 3.3, 23.81], [-14.19, 1.65, 25.68], [-15.75, 3.3, 26.48], [-14.19, 0.0, 27.39], [-0.04, 1.65, 28.39], [-4.88, 1.65, 40.53], [-1.33, 1.65, 40.22], [-6.78, 3.3, 40.69], [-3.14, 3.3, 39.92], [-7.0, 1.65, 38.61], [-3.64, 1.65, 37.95], [-1.0, 1.65, 37.87], [-5.52, 0.0, 37.32], [-1.43, 0.0, 36.04], [-5.91, 1.65, 35.46], [-3.3, 1.64, 35.44], [-15.67, 1.65, 34.84], [-3.71, 3.3, 33.57], [-0.32, 3.3, 32.96], [-5.59, 1.65, 32.98], [-2.18, 1.65, 32.37], [-6.1, 0.0, 31.13], [-2.52, 3.3, 30.51], [-15.72, 0.0, 30.39], [-4.48, 1.65, 30.11], [-12.76, 3.3, 40.53], [-9.21, 3.3, 40.22], [-14.66, 1.65, 40.69], [-11.02, 1.65, 39.92], [-14.88, 3.3, 38.61], [-11.52, 3.3, 37.95], [-8.88, 0.0, 37.87], [-13.4, 1.65, 37.32], [-9.31, 1.65, 36.04], [-13.78, 0.0, 35.46], [-11.18, 3.29, 35.44], [-7.78, 0.0, 34.84], [-11.6, 1.65, 33.61], [-8.16, 1.65, 32.94], [-13.49, 0.0, 33.0], [-10.04, 3.3, 32.47], [-13.92, 1.65, 31.16], [-10.56, 1.65, 30.7], [-7.94, 1.65, 30.35], [-12.35, 3.3, 30.11]], "relaxed_positions_A": [[-11.03, 3.3, 7.31], [-12.61, 1.65, 8.02], [-11.03, 1.65, 8.96], [-12.61, 3.3, 9.86], [-11.03, 1.65, 10.76], [-9.46, 1.65, 11.71], [-11.03, 0.0, 12.44], [-12.61, 1.65, 14.27], [-11.03, 0.0, 15.02], [-9.46, 0.0, 16.05], [-11.03, 1.65, 16.8], [-12.61, 0.0, 18.62], [-11.03, 1.65, 19.36], [-12.61, 1.65, 20.32], [-11.03, 0.0, 21.22], [-9.46, 1.65, 22.12], [-11.03, 1.65, 23.09], [-12.62, 3.3, 23.82], [-11.03, 1.65, 25.65], [-12.6, 3.3, 26.44], [-11.0, 3.3, 27.34], [-12.58, 1.65, 28.25], [-7.88, 3.3, 7.31], [-9.46, 1.65, 8.02], [-7.88, 1.65, 8.96], [-9.46, 3.3, 9.86], [-7.88, 1.65, 10.76], [-6.31, 1.65, 11.71], [-7.88, 0.0, 12.44], [-9.46, 1.65, 14.27], [-7.88, 0.0, 15.02], [-6.3, 0.0, 16.05], [-7.88, 1.65, 16.8], [-9.46, 0.0, 18.62], [-7.88, 1.65, 19.36], [-9.46, 1.65, 20.32], [-7.88, 0.0, 21.22], [-6.3, 1.65, 22.12], [-7.88, 1.65, 23.09], [-9.45, 3.3, 23.81], [-7.87, 1.65, 25.67], [-9.45, 0.0, 26.43], [-7.86, 0.0, 27.38], [-9.41, 1.65, 28.23], [-4.73, 3.3, 7.31], [-6.31, 1.65, 8.02], [-4.73, 1.65, 8.96], [-6.31, 3.3, 9.86], [-4.73, 1.65, 10.76], [-3.15, 1.65, 11.71], [-4.73, 0.0, 12.44], [-6.3, 1.65, 14.27], [-4.73, 0.0, 15.02], [-3.15, 0.0, 16.05], [-4.73, 1.65, 16.8], [-6.3, 0.0, 18.62], [-4.73, 1.65, 19.36], [-6.3, 1.65, 20.32], [-4.73, 0.0, 21.22], [-3.15, 1.65, 22.12], [-4.73, 1.65, 23.09], [-6.31, 3.3, 23.8], [-4.76, 1.65, 25.63], [-6.31, -0.0, 26.46], [-4.75, -0.0, 27.32], [-6.3, 1.65, 28.34], [-1.58, 3.3, 7.31], [-3.15, 1.65, 8.02], [-1.58, 1.65, 8.96], [-3.16, 3.3, 9.86], [-1.58, 1.65, 10.76], [-0.0, 1.65, 11.71], [-1.58, 0.0, 12.44], [-3.15, 1.65, 14.27], [-1.58, 0.0, 15.02], [0.0, 0.0, 16.05], [-1.58, 1.65, 16.8], [-3.15, 0.0, 18.62], [-1.58, 1.65, 19.36], [-3.15, 1.65, 20.32], [-1.58, 0.0, 21.22], [0.0, 1.65, 22.12], [-1.58, 1.65, 23.09], [-3.15, 3.3, 23.81], [-1.55, 1.65, 25.68], [-3.16, 3.3, 26.38], [-1.59, 0.0, 27.41], [-3.18, 1.65, 28.09], [-14.18, 3.3, 7.31], [-0.0, 1.65, 8.02], [-14.19, 1.65, 8.96], [-0.0, 3.3, 9.86], [-14.19, 1.65, 10.76], [-12.61, 1.65, 11.71], [-14.18, 0.0, 12.44], [0.0, 1.65, 14.27], [-14.18, 0.0, 15.02], [-12.61, 0.0, 16.05], [-14.18, 1.65, 16.8], [0.0, 0.0, 18.62], [-14.18, 1.65, 19.36], [-15.76, 1.65, 20.32], [-14.18, 0.0, 21.22], [-12.61, 1.65, 22.12], [-14.18, 1.65, 23.09], [-15.75, 3.3, 23.82], [-14.2, 1.65, 25.71], [-15.76, 3.3, 26.52], [-14.19, 0.0, 27.42], [-0.03, 1.65, 28.43], [-4.87, 1.65, 40.61], [-1.32, 1.65, 40.29], [-6.77, 3.3, 40.76], [-3.14, 3.3, 39.99], [-7.0, 1.65, 38.68], [-3.63, 1.65, 38.03], [-0.99, 1.65, 37.94], [-5.51, 0.0, 37.4], [-1.43, 0.0, 36.12], [-5.9, 1.65, 35.53], [-3.3, 1.64, 35.51], [-15.66, 1.65, 34.9], [-3.7, 3.3, 33.63], [-0.3, 3.3, 33.0], [-5.57, 1.65, 33.05], [-2.18, 1.65, 32.42], [-6.06, 0.0, 31.19], [-2.52, 3.3, 30.55], [-15.7, 0.0, 30.44], [-4.47, 1.65, 30.14], [-12.75, 3.3, 40.61], [-9.2, 3.3, 40.29], [-14.65, 1.65, 40.76], [-11.02, 1.65, 39.99], [-14.88, 3.3, 38.68], [-11.51, 3.3, 38.03], [-8.87, 0.0, 37.94], [-13.39, 1.65, 37.4], [-9.3, 1.65, 36.12], [-13.78, 0.0, 35.53], [-11.18, 3.29, 35.51], [-7.77, 0.0, 34.91], [-11.61, 1.65, 33.66], [-8.15, 1.65, 33.01], [-13.48, -0.0, 33.06], [-10.02, 3.3, 32.53], [-13.9, 1.65, 31.2], [-10.54, 1.65, 30.74], [-7.9, 1.65, 30.41], [-12.33, 3.3, 30.14]], "largest_force_eV_per_A": 0.014}, "notes_on_the_results": {"warnings": ["TaP has few states at its Fermi level, which its faces, strain or doping can therefore move, and it's calculated without spin–orbit coupling."]}, "run_times": ["structure search with the learned potential PET-MAD and D3 (150 atoms): 204 s on 16 vCPUs (AMD EPYC).", "r²SCAN+rVV10 relaxation of a slab in our DFT code, 5 runs (40 to 150 atoms): 59 to 590 s each on 16 vCPUs (AMD EPYC).", "r²SCAN+rVV10 single point of a slab in our DFT code, 4 runs (110 to 150 atoms): 328 to 738 s each on 60 vCPUs (Intel Xeon).", "r²SCAN+rVV10 single point of a slab in our DFT code (40 atoms): 116 s on 16 vCPUs (AMD EPYC)."]}